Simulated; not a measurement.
{"formula": "HgAuF5", "space_group": "P-1", "property": "effective masses", "method": {"name": "r²SCAN+rVV10 without spin–orbit coupling or phonons, as the bare bands' conductivity masses, averaged over each edge's carriers at 300 K", "program": "The DFT code and BoltzTraP2 26.3.1", "known_error": "We have no test on the edges of a gap that may lie between d levels, whose masses depend strongly on the functional."}, "notes": ["A carrier's mass is the harmonic mean over directions.", "The distance to the next band is the least at one k-point, among the states within 0.1 eV of the edge.", "Spin–orbit coupling on its heavy atoms can change the masses markedly.", "Coordinates of k are in the reciprocal axes of the conventional cell.", "The remaining notes are on the crystal's structure and ground state.", "In our tests on compounds of Rh, Ir, Pd, Pt or Au with oxygen or a halogen, the gap in r²SCAN+rVV10 was typically 30 to 50% narrower than HSE06's, which may itself be too wide."], "caution": "Some of these results are doubtful; see the notes after them.", "values": {"electron_mass_mₑ": 0.47, "electron_masses_by_direction_mₑ": {"at 9° from the normal to the bc plane": 0.33, "at 8° from [011]": 0.49, "at 5° from [01−1]": 0.76}, "electron_density_of_states_mass_mₑ": 0.49, "effective_density_of_conduction_states_at_300_K_per_cm3": 8.5e+18, "conduction_bottom_at": "Γ", "distance_to_the_next_conduction_band_eV": 0.59, "hole_mass_mₑ": 1.5, "hole_masses_by_direction_mₑ": {"at 24° from the normal to the bc plane": 0.89, "at 21° from the normal to the ab plane": 1.7, "at 12° from b": 3.5}, "hole_density_of_states_mass_mₑ": 1.7, "effective_density_of_valence_states_at_300_K_per_cm3": 5.6e+19, "valence_top_at": "zone-boundary point k = (0.5, 0, 0.5)", "distance_to_the_next_valence_band_eV": 0.49}, "structure": {"cell": {"a": 4.267, "b": 4.87, "c": 4.632, "alpha": 79.86, "beta": 90.88, "gamma": 96.11}, "sites": [["Hg", "1a", 0, 0, 0], ["Au", "1h", 0.5, 0.5, 0.5], ["F", "1d", 0.5, 0, 0], ["F", "2i", 0.2166, 0.5089, 0.8185], ["F", "2i", 0.237, 0.1637, 0.455]], "relaxed_in": "r²SCAN+rVV10", "starting_structure": "a calculated one, made by putting other elements into a structure from the Materials Project or the Crystallography Open Database and relaxing it with the learned potential PET-OMat"}, "ground_state": {"method": "r²SCAN+rVV10", "program": "dft", "energy_above_hull_meV_per_atom": 22, "magnetic_order": "none"}, "notes_on_the_results": {"notes": ["The gap of these bands, 1.79 eV, is well under HSE06's with spin–orbit coupling, 3.07, so their edges may be other states than the real ones, or have other shapes."]}, "run_times": {"this_property": ["r²SCAN+rVV10 single point with band energies, 5 runs (7 atoms, 96 k-points): from 3 s (bands at 320 k-points) to 11 s (bands at 290 k-points) on 16 vCPUs, summing to 34 s.", "BoltzTraP2, band interpolation and Boltzmann transport (7 atoms, 2 bands, 823 irreducible k-points): 16 s on 4 vCPUs (AMD EPYC).", "Together these used 10 vCPU-minutes."]}}